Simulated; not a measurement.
{"formula": "WCr3", "space_group": "Fm-3m", "property": "optical response and colour of a metal", "method": {"name": "r²SCAN", "program": "dft", "known_error": "In our tests on 21 metals, its reflectance near 633 nm missed the measured one by 4 percentage points in the median, but by 19 to 28 in copper, TiN and AuAl₂, and in an earlier test by 38 in VN."}, "notes": ["The spectrum is that of independent particles, without local fields or spin–orbit coupling. The free electrons' damping isn't calculated, but taken as 0.1 eV. The transitions between bands are smeared by 0.1 eV, and their lifetimes, which would smooth peaks and dips, are left out.", "A reflectance is a flat surface's at normal incidence, and the colour is that of its mirror reflection in daylight. They and ε are means over polarisations. The film is free-standing and has that mean ε, and the sunlight is AM1.5G. The sphere is far smaller than the wavelength, and a value for a range is a mean over photon energy.", "These are the figures of the magnetic order that is given, and can change much with that order. The plasma energy and colour can be far off if the moments are false.", "The lowest plasmon is taken as the first energy at which ε₁ rises through zero with an ε₂ under 2, or under 5 if that zero is sharp. The strongest peak of energy loss can lie far higher. Over 8 eV ε₁ often grazes zero, so the plasmon can be many eV wide, and another zero could have counted. Its energy hasn't been tested against measurement.", "The remaining notes are on the crystal's structure and ground state.", "r²SCAN puts the magnetic metals Cr, Fe and Co too low in energy beside many of their compounds, so one that has been made can seem unstable, most of all where that element is among its competing phases.", "The magnetic orders were compared without spin–orbit coupling, which is strong on W, and can change which is lowest.", "r²SCAN can give a metal moments that are too large, or that the real one lacks, and can choose the wrong order.", "r²SCAN's large moments on Cr made several metals' volumes over 5% too large in our tests."], "structure": {"cell": {"a": 5.981}, "sites": [["W", "4a", 0, 0, 0], ["Cr", "4b", 0.5, 0.5, 0.5], ["Cr", "8c", 0.25, 0.25, 0.25]], "relaxed_in": "r²SCAN", "starting_structure": "a calculated one from the Alexandria database"}, "values": {"unscreened_plasma_energy_of_free_electrons_eV": 3.28, "lowest_plasmon_eV": 10.9, "interband_onset_eV": null, "reflectance_percent": {"450 nm": 61, "550 nm": 58, "633 nm": 61, "650 nm": 61}, "permittivity_at_633_nm": {"ε1": 19, "ε2": 41}, "interband_ε2": {"0.5 eV": 29, "0.75 eV": 11, "1 eV": 12, "1.25 eV": 18, "1.5 eV": 28, "2 eV": 39, "3 eV": 32, "5 eV": 18}, "colour_CIELAB": {"L*": 81, "a*": 2, "b*": -2, "C*": 3}, "sunlight_absorbed_by_an_opaque_piece_percent": 44, "daylight_through_a_10_nm_film_percent": 11, "absorption_of_a_small_sphere_in_water_um2_per_um3": {"400 to 700 nm": 6.3, "700 to 1350 nm": 1.9}, "mean_interband_ε2_from_800_to_2500_nm": 17}, "ground_state": {"method": "r²SCAN", "program": "dft", "energy_above_hull_meV_per_atom": 126, "magnetic_order": "ferrimagnetic"}, "notes_on_the_results": {"notes": ["The mean ε₁ first rises through zero at 0.68 eV, but with an ε₂ of 16 that is too damped to count as a plasmon. The lowest zero that is sharp, or has little loss, is the plasmon at 10.90 eV.", "Up to 8 eV, the mean ε₂ of the transitions between bands has local peaks of 42 at 1.9 eV and 23 at 4.8 eV. It is already over 1 at 0.3 eV, the lowest energy that is looked at, so no onset is given. A clear window, in which it stays under 1 just above the plasmon, is looked for only where the plasmon lies under 5 eV.", "Between 0.5 and 5 eV, a small sphere of it in water absorbs with its most prominent peak at 4.52 eV, where its cross-section for each volume is 27 μm² per μm³ and ε is −2.8 + 18i. The sphere's plasmon needs ε₁ near −3.5 and a small ε₂."]}, "run_times": {"this_property": ["r²SCAN single point with independent-particle optics (4 atoms, 16×16×16 k-mesh, 67 bands, k·p interpolation between the k-points, spin-polarised): 76 s on 4 vCPUs (AMD EPYC)."]}}